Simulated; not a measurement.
{"formula": "RbCu4Se3", "space_group": "P4/mmm", "property": "plasma frequency and Fermi velocity", "method": {"name": "r²SCAN", "program": "The DFT code and BoltzTraP2 26.3.1", "known_error": "In our tests on 28 metals, its plasma frequencies missed the measured ones by 13% in the median and were mostly too high, most of all in the magnets Fe and FeSn, at 1.7 and 2.6 times the measured."}, "notes": ["BoltzTraP2 interpolated the bands from 315 irreducible k-points. The sums over the Fermi surface are at 300 K, without spin–orbit coupling. The plasma frequency is Drude's, unscreened. All electrons are taken to have one mean free path λ, which isn't calculated. Correlations that make electrons heavier are left out."], "values": {"plasma_frequency_eV": 2.21, "rms_fermi_velocity_1e5_m_per_s": 3.14, "resistivity_times_mean_free_path_1e-16_ohm_m2": 33.3, "lowest_plasma_frequency_eV": 1.09, "highest_plasma_frequency_eV": 2.59, "resistivity_times_mean_free_path_along_best_axis_1e-16_ohm_m2": 24.2, "resistivity_times_mean_free_path_along_worst_axis_1e-16_ohm_m2": 131}, "structure": {"cell": {"a": 4.012, "c": 10.004}, "sites": [["Rb", "1a", 0, 0, 0], ["Cu", "4i", 0, 0.5, 0.3439], ["Se", "1b", 0, 0, 0.5], ["Se", "2h", 0.5, 0.5, 0.2096]], "relaxed_in": "r²SCAN", "starting_structure": "a calculated one from the Materials Project"}, "ground_state": {"method": "r²SCAN", "program": "dft", "energy_above_hull_meV_per_atom": 12, "magnetic_order": "none"}, "notes_on_the_results": {"notes": ["The plasma frequency is 2.59 eV in the ab plane and 1.09 along c, with a root mean square of 2.21. On their own k-mesh, these sums have 0.38 states per eV and atom at the Fermi level.", "The resistivity times λ is 24.2 × 10⁻¹⁶ Ω m² in the ab plane and 131 along c, with a harmonic mean of 33.3."]}, "run_times": {"this_property": ["r²SCAN single point with band energies, 2 runs (8 atoms, 294 k-points): 14 s (bands at 56 k-points) and 41 s (bands at 135 k-points) on 4 vCPUs.", "r²SCAN single point with band energies, 3 runs (8 atoms, 294 k-points): from 12 s (bands at 315 k-points) to 16 s (bands at 320 k-points) on 16 vCPUs (AMD EPYC), summing to 44 s.", "BoltzTraP2, band interpolation and Boltzmann transport, 3 runs (8 atoms, 5 bands): from 2 s (56 irreducible k-points) to 3 s (315 irreducible k-points) on 4 vCPUs (AMD EPYC), summing to 8 s.", "Together these used 16 vCPU-minutes."]}}